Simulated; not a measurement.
{"formula": "BaGe2Br6", "space_group": "C2/m", "property": "electric field gradients and quadrupole couplings", "method": {"name": "r²SCAN+rVV10", "program": "dft", "known_error": "In our tests on 74 crystals, 83 quadrupole couplings of various elements lay typically 10% from the measured ones, and within 25% four times in five, though small ones can be far off."}, "notes": ["The gradients are for atoms at rest. Vzz is the tensor's principal value of largest size. A coupling is the size of eQVzz/h, for the isotope's tabulated quadrupole moment Q (Stone, IAEA, INDC(NDS)-0833, 2021). A site's number counts its element's sites in the structure's order.", "The remaining notes are on the crystal's structure and ground state.", "The gap of a halide in r²SCAN+rVV10 is typically 25 to 35% too narrow, by our tests."], "structure": {"cell": {"a": 12.714, "b": 5.544, "c": 10.123, "beta": 122.12}, "sites": [["Ba", "2a", 0, 0, 0], ["Ge", "4i", 0.2018, 0, 0.6749], ["Br", "4i", 0.01, 0, 0.6835], ["Br", "4i", 0.2807, 0, 0.3304], ["Br", "4i", 0.3435, 0, 0.9761]], "relaxed_in": "r²SCAN+rVV10", "starting_structure": "a calculated one from the Alexandria database"}, "values": {"sites": {"Ba": {"Vzz_1e21_V_per_m2": -1.0, "asymmetry": 0.68, "isotope": "137Ba", "quadrupole_coupling_size_MHz": 5.68, "highest_NQR_line_MHz": 3.05}, "Ge": {"Vzz_1e21_V_per_m2": -6.25, "asymmetry": 0.1, "isotope": "73Ge", "quadrupole_coupling_size_MHz": 29.6, "highest_NQR_line_MHz": 4.93}, "Br1": {"Vzz_1e21_V_per_m2": 29.8, "asymmetry": 0.35, "Vzz_axis": "along a (towards a neighbouring Ge)", "isotope": "79Br", "quadrupole_coupling_size_MHz": 223, "highest_NQR_line_MHz": 114}, "Br2": {"Vzz_1e21_V_per_m2": 28.1, "asymmetry": 0.26, "Vzz_axis": "along b (towards a neighbouring Ge)", "isotope": "79Br", "quadrupole_coupling_size_MHz": 209, "highest_NQR_line_MHz": 106}, "Br3": {"Vzz_1e21_V_per_m2": 22.9, "asymmetry": 0.22, "Vzz_axis": "towards a neighbouring Ge", "isotope": "79Br", "quadrupole_coupling_size_MHz": 171, "highest_NQR_line_MHz": 86.2}}}, "ground_state": {"method": "r²SCAN+rVV10", "program": "dft", "energy_above_hull_meV_per_atom": 46, "magnetic_order": "none"}, "notes_on_the_results": {"notes": ["By Löwdin's projections, Br1's p orbital along the axis of Vzz holds 1.55 electrons, and the two across it 1.87 each on average; Br2's p orbital along the axis of Vzz holds 1.58 electrons, and the two across it 1.89 each on average; Br3's p orbital along the axis of Vzz holds 1.62 electrons, and the two across it 1.86 each on average. These counts move charge from anions to cations, so they compare only between sites with like neighbours, and to about 0.03 electron. In our tests such counts followed large changes of a gradient, but not always those of about 10%."]}, "run_times": {"this_property": ["r²SCAN+rVV10 single point with electric field gradients (9 atoms, 160 k-points): 21 s on 16 vCPUs (Intel Xeon).", "r²SCAN+rVV10 single point (9 atoms, 160 k-points): 16 s on 16 vCPUs (Intel Xeon).", "Together these used 9.9 vCPU-minutes."]}}